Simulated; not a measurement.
{"formula": "Sr2ScWO6", "space_group": "R-3", "property": "vacancy", "of": {"defect": "O vacancy", "charge": 0}, "method": {"name": "r²SCAN+U (U = 3 eV on W) supercell, relaxed in a fixed cell", "program": "dft", "known_error": ""}, "notes": ["It is in an antiferromagnetic supercell of 80 atoms that repeats every 11.2 Å.", "With a U, the energy of elemental O has a shift that is fitted to measured formation enthalpies.", "In the compound the chemical potential of O is at most its element's, and wherever it is lower, the vacancy costs less by as much.", "Only the neutral defect was calculated, though in a crystal with a gap a charged one may cost less.", "The values leave out spin–orbit coupling.", "The remaining notes are on the crystal's structure and ground state.", "The gap in r²SCAN+U may be too narrow, but a U on Mo or W can also open a gap in a crystal that is really a metal.", "The magnetic orders were compared without spin–orbit coupling, which is strong on W, and can change which is lowest.", "r²SCAN+U can choose the wrong magnetic order, or give one to a crystal that really has none.", "A U can give moments to a compound with one d electron that really has none, as it does the metal SrVO₃, and VO₂, whose ions really pair.", "With a U, an order of the d orbitals can distort a crystal far more than it really does."], "caution": "The crystal's structure or ground state is in some doubt; see the notes after the results.", "values": {"formation_energy_with_its_atom_put_in_its_element_eV": 5.93, "element_as": "O₂'s fitted energy", "change_of_net_moment_muB": 0.0}, "structure": {"cell": {"a": 5.735, "c": 13.625}, "sites": [["Sr", "6c", 0, 0, 0.251], ["Sc", "3a", 0, 0, 0], ["W", "3b", 0, 0, 0.5], ["O", "18f", 0.0079, 0.4502, 0.2467]], "relaxed_in": "r²SCAN+U (U = 3 eV on W)", "starting_structure": "a calculated one, made by putting other elements into a structure from the Materials Project or the Crystallography Open Database and relaxing it with the learned potential PET-OMat"}, "ground_state": {"method": "r²SCAN+U", "program": "dft", "energy_above_hull_meV_per_atom": 0, "magnetic_order": "antiferromagnetic"}, "notes_on_the_results": {"notes": ["A magnetic order or a slight distortion makes its O atoms unlike, and this is the cheapest that was calculated.", "Relaxing moves the nearest atoms: 1 W by 0.12 Å inwards; 1 Sc by 0.06 Å outwards.", "The crystal's gap in r²SCAN+U is 0.95 eV, and the vacancy leaves no level deep in it, and no free electrons or holes. Its filled levels lie in the valence band or near it, so any electrons that it frees lie that low, which doesn't rule out a deep donor.", "Taken as a simple anion's, the vacancy frees two electrons. A U can hold them on single atoms, so relaxations were started with them on chosen atoms, and with none chosen. In the lowest, they go mainly to 1 W at 2.0 Å from the empty site. The moment within that atom's sphere is 0.9 μB, against 0.4 in the crystal. Of the three starts, one ended in that state. The start on 1 W at 2.0 Å and 1 W at 4.4 Å ended with them on 1 W at 2.0 Å, 0.29 eV higher. The start with none chosen ended with them on 1 W at 2.0 Å, 0.29 eV higher. Other placements may be lower.", "The vacancy is set against the supercell relaxed without it, which lies 0.08 eV under the undistorted crystal. A learned potential (PET-OMat) gave DFT its first guesses, and found no other low minimum by pushing the atoms around this vacancy. Also relaxed: another O, 0.01 eV higher (its largest move is O's 0.24 Å); a third O, 0.03 eV higher (its largest move is O's 0.19 Å).", "The remaining notes are on the crystal's structure and ground state.", "The crystal's relaxation began in space group I4/m with 10 atoms in the primitive cell, and didn't keep that symmetry.", "The lowest calculated mixture of competing phases rests on the fitted energy of W, with which that metal's compounds are usually off by 0.1 eV for each of its atoms, and seldom by over 0.3. Alloys and other metal-rich compounds of W are left out in r²SCAN+U, and one of them might lower the mixture."]}, "run_times": {"this_property": ["The learned potential PET-OMat, relaxations of a supercell with a vacancy (79 atoms, 3 defect positions): 1.8 min on 16 vCPUs (Intel Xeon).", "r²SCAN+U relaxation in a fixed cell, 13 runs (12 k-points, spin-polarised): from 3.3 min (79 atoms, 9 steps) to 15 min (79 atoms, 25 steps) on 16 vCPUs, summing to 97 min.", "r²SCAN+U single point, 6 runs (spin-polarised): from 13 s (20 atoms, 48 k-points) to 5.6 min (80 atoms, 48 k-points) on 16 vCPUs (AMD EPYC), summing to 18 min.", "Together these used 31 vCPU-hours.", "Its runs, timed or not, include those on the perfect crystal, but not any shared ones behind its element's energy."]}}